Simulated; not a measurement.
{"formula": "Cu3Ga", "space_group": "Imm2", "property": "optical response and colour of a metal", "method": {"name": "r²SCAN", "program": "dft", "known_error": "In our tests on 21 metals, its reflectance near 633 nm missed the measured one by 4 percentage points in the median, but by 19 to 28 in copper, TiN and AuAl₂, and in an earlier test by 38 in VN."}, "notes": ["The spectrum is that of independent particles, without local fields or spin–orbit coupling. The free electrons' damping isn't calculated, but taken as 0.1 eV. The transitions between bands are smeared by 0.1 eV, and their lifetimes, which would smooth peaks and dips, are left out.", "A reflectance is a flat surface's at normal incidence, and the colour is that of its mirror reflection in daylight. They and ε are means over polarisations. The film is free-standing and has that mean ε, and the sunlight is AM1.5G. The sphere is far smaller than the wavelength, and a value for a range is a mean over photon energy.", "r²SCAN puts the filled d bands of Cu too high, so any transitions from them begin too low, in a true metal by some tenths of an eV.", "The lowest plasmon is taken as the first energy at which ε₁ rises through zero with an ε₂ under 2, or under 5 if that zero is sharp. The strongest peak of energy loss can lie far higher. Over 8 eV ε₁ often grazes zero, so the plasmon can be many eV wide, and another zero could have counted. Its energy hasn't been tested against measurement."], "caution": "The crystal's structure or ground state is in some doubt; see the notes after the results.", "structure": {"cell": {"a": 2.728, "b": 8.307, "c": 4.309}, "sites": [["Cu", "2a", 0, 0, 0], ["Cu", "4d", 0, 0.2506, 0.3684], ["Ga", "2b", 0, 0.5, 0.9972]], "relaxed_in": "r²SCAN", "starting_structure": "a calculated one from the Alexandria database"}, "values": {"unscreened_plasma_energy_of_free_electrons_eV": 8.02, "least_unscreened_plasma_energy_over_polarisations_eV": 7.83, "polarisation_of_plasmon_and_onset": "none, as they are those of the mean ε", "lowest_plasmon_eV": 14.1, "interband_onset_eV": null, "reflectance_percent": {"450 nm": 58, "550 nm": 56, "633 nm": 75, "650 nm": 77}, "permittivity_at_633_nm": {"ε1": -13, "ε2": 11}, "interband_ε2": {"0.5 eV": 58, "0.75 eV": 23, "1 eV": 14, "1.25 eV": 12, "1.5 eV": 16, "2 eV": 9.6, "3 eV": 11, "5 eV": 7.6}, "plasmonic_quality_−ε1/ε2_at_633_nm": 1.2, "colour_CIELAB": {"L*": 82, "a*": 10, "b*": 2, "C*": 10}, "sunlight_absorbed_by_an_opaque_piece_percent": 25, "daylight_through_a_10_nm_film_percent": 34, "width_of_hyperbolic_range_eV": 0.0, "absorption_of_a_small_sphere_in_water_um2_per_um3": {"400 to 700 nm": 20, "700 to 1350 nm": 2.8}, "mean_interband_ε2_from_800_to_2500_nm": 20}, "ground_state": {"method": "r²SCAN", "program": "dft", "energy_above_hull_meV_per_atom": 32, "magnetic_order": "none"}, "notes_on_the_results": {"notes": ["The free electrons' plasma energy is 8.02 eV (8.3 along a, 7.9 along b and 7.8 along c). With the transitions between bands, the lowest plasmon lies at 14.10 eV, where the mean ε₁ rises through zero and ε₂, with the free electrons' part, is 1.0.", "Up to 8 eV, the mean ε₂ of the transitions between bands has local peaks of 17 at 1.6 eV and 13 at 2.6 eV. It is already over 1 at 0.3 eV, the lowest energy that is looked at, so no onset is given. A clear window, in which it stays under 1 just above the plasmon, is looked for only where the plasmon lies under 5 eV.", "At 633 nm, depending on the polarisation, it reflects 77% along a, 78% along b and 70% along c, a contrast of 8 points.", "The absorption of a small sphere of it in water has no strong, clear peak between 0.5 and 5 eV, but rises to 67 μm² per μm³ by 5 eV. The sphere's plasmon needs ε₁ near −3.5 and a small ε₂.", "The remaining notes are on the crystal's structure and ground state.", "The crystal lies 32 meV per atom above another structure of this formula, one built by analogy with a form of Cu₃Al, in space group Pmmn."]}, "run_times": {"this_property": ["r²SCAN single point with independent-particle optics (4 atoms, 1,280 k-points, 640-point k-mesh for the optics, 53 bands, k·p interpolation between the k-points): 26 s on 4 vCPUs (AMD EPYC)."]}}